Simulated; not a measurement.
{"film": "amorphous In–Ga–Zn oxide (In:Ga:Zn = 1:4:1)", "defect": "one added O", "series": "Added O atoms in amorphous In–Ga–Zn oxide (In:Ga:Zn = 1:4:1), from site to site", "method": "Plane-wave PAW DFT in our DFT code, at the one k-point (¼, ¼, ¼) and at the film's own fixed lattice. r²SCAN found the structures, with the middle of a smooth cutoff at 330 eV in the searches and then at 540 eV. HSE06, DD-PBE0 and HISS are single points at those structures, at 510 eV. DD-PBE0 has 1/ε∞ = 0.294 of exact exchange, by the film's calculated ε∞, and HISS is a double range-separated hybrid. An even number of electrons was relaxed without spin, and then tested for a lower magnetic state in r²SCAN, but in the hybrids only at a peroxide's saddles with a narrow gap. \"HSE06, relaxed\" is no single point, but has each structure converged again in HSE06. At each charge DFT relaxed starting structures about the site. Where a first round of those gave a form of the wanted sort, with an even number of electrons, a learned potential proposed more. The lowest form of that sort was taken, which needn't be the lowest in the cell. Where hops were searched, it then settled, step by step, into any lower minimum that it reaches with its charge kept, either over less than 0.2 eV or, if that minimum is no hop away, by a way no higher than its lowest hop. The film wasn't annealed about it. At −2 the added O is an oxide ion like the rest, and is taken to be the one that is left over when all O are matched to the perfect film's sites by the least movement. At 0 two O are bonded, as a peroxide. The first starts lay within about 3.5 Å of the chosen O, and were followed wherever they relaxed to. The charge −1, which has one hole within 4.2 Å of the added O, was searched from their forms. A single hole counts as trapped if two atoms have at least 0.45 of its spin in r²SCAN, by Hirshfeld's moments. r²SCAN tends to spread a hole, and to distort the film too little about it. It may find none where a hybrid would, and the hybrids' single points may bind one too weakly. That, or a missed form, would make the correlation energy U too low. So a hole was also relaxed in HSE06 directly, with the metals pushed back from one O near the defect, and the spin set there. It began from r²SCAN's lowest minimum, or from the form with no hole, and r²SCAN's starts may include its result. In \"HSE06, relaxed\", levels and comparisons between sites take the lower of the two forms, unless that hole went over 4.2 Å away. Where it's over 0.1 eV the lower, those comparisons leave out the other methods' values that involve this charge, as a film's means always do. They leave out those values in every method where HSE06's hole didn't stay at the defect, and r²SCAN's lies over 0.2 eV above one that spread or went elsewhere. A formation energy has the Fermi level at the same method's conduction edge, counts O from ½O₂ at rest, and has Kumagai and Oba's correction for a charge's images. A level (q/q′) is the Fermi level at which those charges' lowest forms tie. Unless they say otherwise, levels are counted from the same method's conduction edge in the perfect cell, with its atoms at rest, so a positive one is in the band. The valence edge is that cell's highest filled level, and a level under it means that the holes would rather be in the band. Two charges' forms may lie at different places, and what is calculated from both then includes the energy of that move. The edges are from a 2×2×2 mesh through Γ. Electrons that spread over more than a quarter of the atoms are the band's, and give no value. Atoms' charges and spins, lengths and harmonic wavenumbers are r²SCAN's, the last with all but the defect's own atoms held. A free energy adds the ideal gases, those atoms' modes and an O₂'s spin states, less the chosen O's three modes for each O of the film that those atoms include or replace, and no other change in the film's vibrations or edges. To see whether the glass itself had relaxed, each of r²SCAN's forms was undone and relaxed, which can miss a gain. A form one hop away wasn't, and may include one. It's the end of a hop that was recorded, and others may end lower. In, Ga and Zn count as bonded to O, F or N within 2.65, 2.35 and 2.5 Å, and to Cl within 0.35 more. Two anions are bonded within 2.1 Å, or 2.3 with Cl. A metal's count of O leaves out an added O₂. Its bond to O is broken or made if it passes that length by 0.15 Å on both sides. Coordinates are in Å from the middle of the defect's anions, or from the O that has most of a lone hole, as are a form's distances to the chosen site and to other forms. The film's change leaves out any atom that is added or taken out, with its bonds.", "film's_making": "The film is modelled by 8 cubic, periodic and stoichiometric cells of 174 atoms, with no surface and no hydrogen of their own. A learned potential cooled each from a melt, at 10 K/ps from 1,900 to 700 K, at no pressure. r²SCAN relaxed the cells to zero pressure, though a cube keeps a shear stress of about 1 GPa, and aged them: it put a vacancy (neutral, and +2) or a proton at each O, or a hydride beside each metal atom, relaxed, undid that and relaxed again, and kept any form that was over 0.04 eV lower with no O–O or metal–metal bond. A wider search can still find lower ones. A sputtered or ALD film isn't made so, and its structure may differ.", "known_errors": "At 30 sites of ten such defects in three compositions, r²SCAN's search was repeated with up to twice the starts and other random shakes. Of their 55 forms, 51 kept their energy within 0.05 eV. The other four differed by 0.3 to 0.5 eV (20 to 35% of r²SCAN's mean gap), two each way, so a search can miss a lower form. In cells four times as large, relaxed again in r²SCAN at the lower cutoff and with no new search, 55 formation energies moved by 0.13 eV, and 39 levels by 0.12 (root mean squares; both about 9% of that gap). Those of charged added O, of two holes and of two trapped electrons moved by up to 0.5. At the same structures, 16 r²SCAN levels differed in VASP by 0.04 eV, and 47 formation energies by 0.08 (root mean squares; 3 and 6% of that gap). From each method's conduction edge, 27 two-electron levels of added O, and of N, F or Cl in an O's place, lay on average 0.60 eV higher in r²SCAN than in the RPA with G₀W₀'s edge, and 0.42 higher in HSE06 (20 and 14% of G₀W₀'s gap). DD-PBE0's and HISS's differed from the RPA's by 2 and 4% of it (root mean squares).", "lab_check": "No energy or level of this defect in an amorphous film was compared with a measurement, so those and their trends with composition are unchecked. We found no sound measured energy of a peroxide of In, Ga or Zn. In crystals, the enthalpies of making Li₂O₂, SrO₂ and BaO₂ from their metals' oxides and O₂ were compared with measured ones, at 298 K and with r²SCAN's harmonic modes. HSE06's were too high by 0.29 eV for each added O (a root mean square; 49% of their size), which misses our bar of 0.2 eV, DD-PBE0's by 49%, HISS's by 41% and r²SCAN's by 27%. HSE06's changes between metals were off by 17% of the measured changes, within our bar of 50%. HSE06's gap of amorphous InGaZnO₄ is 21% under measured ones, and DD-PBE0's and HISS's are 8 to 9% over.", "cell": {"atoms": "In12 Ga48 Zn12 O102", "side_Å": 12.86, "film's_density_g/cm³": 5.53}, "site": "cell 5, site 133, an O that was chosen at random, apart from its cell's others", "cell's_gap_eV": {"r²SCAN": 1.69, "HSE06": 2.87, "DD-PBE0": 4.02, "HISS": 3.81, "HSE06, relaxed": 2.9}, "calculated_static_permittivity_in_the_correction": 11.9, "charges": [{"charge": "0", "starting_structures": "45", "it_is": "a peroxide ion", "bonds": ["O–O at 1.470 Å"], "its_anions": [{"atom": "O", "its_metals_(and_how_many_O_each_has)": "In at 2.17 Å (7 O), In at 2.23 Å (6 O)", "Bader_charge_e": -0.69}, {"atom": "O", "its_metals_(and_how_many_O_each_has)": "Ga at 1.93 Å (5 O), Ga at 2.02 Å (5 O)", "Bader_charge_e": -0.74}], "from_the_chosen_site_Å": 2.93, "film's_change": {"furthest_move": "O by 0.41 Å"}, "atoms_within_3.5_Å_xyz": "O -0.11 0.42 -0.60; O 0.11 -0.42 0.60; In -1.97 1.20 0.20; Ga -1.09 -2.03 0.39; Ga 0.61 0.54 2.20; In 1.78 1.04 -1.60; O -0.28 2.18 1.42; O -0.93 -2.23 -1.44; O -2.66 -0.89 0.50; O 2.80 -0.41 -0.44; Ga -0.77 -0.83 -2.69; O 0.93 -2.86 0.46; O -2.34 -0.06 -2.01; O 1.03 -0.46 -2.99; Ga 2.43 -2.17 -0.38; O 1.11 -1.16 2.90; O 2.38 2.39 -0.09; O -1.72 2.77 -1.11", "its_own_atoms'_wavenumbers_cm⁻¹": [903, 551, 472, 326, 298, 274], "formation_energy_eV": {"r²SCAN": 0.8, "HSE06": 0.97, "DD-PBE0": 0.95, "HISS": 0.87, "HSE06, relaxed": 0.97}, "to_add_for_a_free_energy_eV": {"against": "0.2 bar of O₂"}}, {"charge": "−1", "starting_structures": "8, of which 7 spread the hole over many atoms", "its_anions": [{"atom": "O", "its_metals_(and_how_many_O_each_has)": "Ga at 2.02 Å (5 O), In at 2.10 Å (6 O), In at 2.20 Å (8 O)", "Bader_charge_e": -0.92, "spin": 0.6}], "atoms_with_at_least_0.1_of_the_hole's_spin": [{"atom": "O", "its_metals_(and_how_many_O_each_has)": "Ga at 2.02 Å (5 O), In at 2.10 Å (6 O), In at 2.20 Å (8 O)", "Bader_charge_e": -0.92, "spin": 0.6, "is_the_defect's_own_atom": true}, {"atom": "O", "its_metals_(and_how_many_O_each_has)": "Ga at 1.84 Å (5 O), Ga at 1.87 Å (5 O), In at 2.21 Å (8 O)", "Bader_charge_e": -1.15, "spin": 0.29, "from_the_first_Å": 2.21, "is_the_defect's_own_atom": false}], "from_the_chosen_site_Å": 3.83, "film's_change": {"furthest_move": "O by 0.37 Å"}, "atoms_within_3.5_Å_xyz": "O 0.00 0.00 0.00; Ga -0.52 -1.30 -1.46; In 1.98 0.47 -0.53; In -1.70 0.49 1.30; O -0.18 -0.96 1.98; O -2.27 -0.72 -0.93; O 1.29 -1.05 -1.98; O -1.59 2.18 0.06; O 0.93 2.34 -1.32; O -0.79 -2.79 -0.31; O -0.10 1.63 2.52; O 2.88 -0.99 0.72; O -0.87 0.49 -3.00; Ga -0.98 -2.59 1.53; Ga -0.18 3.27 -0.18; O 2.55 1.81 1.00; Ga 0.74 -0.11 3.32; O -2.67 -1.56 1.55; Ga -2.64 0.49 -2.23", "formation_energy_eV": {"r²SCAN": 0.04, "HSE06": 0.18, "DD-PBE0": -0.33, "HISS": -0.36, "HSE06, relaxed": 0.15}, "of_which_the_images'_correction_in_r²SCAN_eV": 0.14, "the_hole_as_it_relaxed_in_HSE06_directly,_with_that_method's_lengths_and_spins": {"its_anions": [{"atom": "O", "its_metals_(and_how_many_O_each_has)": "Ga at 2.05 Å (5 O), In at 2.10 Å (6 O), In at 2.20 Å (8 O)", "spin": 0.67}], "atoms_with_at_least_0.1_of_the_hole's_spin": [{"atom": "O", "its_metals_(and_how_many_O_each_has)": "Ga at 2.05 Å (5 O), In at 2.10 Å (6 O), In at 2.20 Å (8 O)", "spin": 0.67, "is_the_defect's_own_atom": true}, {"atom": "O", "its_metals_(and_how_many_O_each_has)": "Ga at 1.84 Å (5 O), Ga at 1.86 Å (5 O), In at 2.20 Å (8 O)", "spin": 0.25, "from_the_first_Å": 2.2, "is_the_defect's_own_atom": false}], "from_the_chosen_site_Å": 3.83, "from_the_other_charges'_forms_Å": {"0": 1.3, "−2": 6.8}, "film's_change": {"furthest_move": "O by 0.35 Å"}, "formation_energy_eV": {"HSE06, relaxed": 0.15}}}, {"charge": "−2", "starting_structures": "39", "it_is": "an oxide ion", "its_anions": [{"atom": "O", "its_metals_(and_how_many_O_each_has)": "Ga at 1.84 Å (5 O), Ga at 1.96 Å (5 O), In at 2.06 Å (6 O)", "Bader_charge_e": -1.3}], "from_the_chosen_site_Å": 6.23, "film's_change": {"furthest_move": "O by 1.35 Å", "move_over_0.5_Å": "2 O", "bonds_broken": "1 In–O and 2 Ga–O", "bonds_made": "2 Ga–O"}, "atoms_within_3.5_Å_xyz": "O 0.00 0.00 0.00; Ga -0.88 1.44 0.75; Ga 0.97 0.53 -1.61; In -1.40 -1.51 -0.11; O 1.57 -1.23 -1.74; O -2.07 -0.07 1.68; O 0.23 2.66 -0.20; O -0.55 0.91 -2.68; O 2.47 1.34 -0.74; Ga 2.45 -1.74 -0.26; O -1.29 -1.99 -2.18; O -2.88 0.00 -1.48; O -2.35 2.27 -0.11; O -0.73 1.97 2.56; O -0.79 -2.98 1.28; O 2.64 -1.26 1.64; O 1.99 1.86 2.01; Ga 1.99 2.80 0.34", "its_own_atoms'_wavenumbers_cm⁻¹": [624, 583, 310], "formation_energy_eV": {"r²SCAN": -1.01, "HSE06": -1.26, "DD-PBE0": -2.26, "HISS": -2.22, "HSE06, relaxed": -1.31}, "of_which_the_images'_correction_in_r²SCAN_eV": 0.48, "to_add_for_a_free_energy_eV": {"against": "0.2 bar of O₂", "100 °C": 0.4}}], "between_the_charges'_forms_in_r²SCAN_Å": {"0 and −1": 1.3, "0 and −2": 5.8, "−1 and −2": 6.8}, "levels_from_the_conduction_edge_eV": {"(0/−2)": {"r²SCAN": -0.9, "HSE06": -1.11, "DD-PBE0": -1.6, "HISS": -1.55, "HSE06, relaxed": -1.14}, "(0/−1)": {"r²SCAN": -0.76, "HSE06": -0.79, "DD-PBE0": -1.28, "HISS": -1.23, "HSE06, relaxed": -0.82}, "(−1/−2)": {"r²SCAN": -1.05, "HSE06": -1.44, "DD-PBE0": -1.93, "HISS": -1.86, "HSE06, relaxed": -1.46}}, "those_levels_over_the_valence_edge_eV": {"(0/−2)": {"r²SCAN": 0.78, "HSE06": 1.76, "DD-PBE0": 2.41, "HISS": 2.27, "HSE06, relaxed": 1.76}, "(0/−1)": {"r²SCAN": 0.93, "HSE06": 2.08, "DD-PBE0": 2.73, "HISS": 2.58, "HSE06, relaxed": 2.09}, "(−1/−2)": {"r²SCAN": 0.63, "HSE06": 1.43, "DD-PBE0": 2.09, "HISS": 1.95, "HSE06, relaxed": 1.44}}, "correlation_energy_U,_the_second_electron's_level_less_the_first's_eV": {"r²SCAN": -0.3, "HSE06": -0.65, "DD-PBE0": -0.64, "HISS": -0.63, "HSE06, relaxed": -0.65}, "stablest_of_these_charges_at_the_conduction_edge,_before_any_hop": {"r²SCAN": "−2", "HSE06": "−2", "DD-PBE0": "−2", "HISS": "−2", "HSE06, relaxed": "−2"}, "those_methods_agree_on_it": true, "note_on_the_runs": "A run of rough relaxations has up to four, with the time of all and the steps of the longest.", "run_times": ["rough r²SCAN relaxations of a search, in our DFT code, 35 runs (174 to 175 atoms): 72 to 2,004 s each on 4 vCPUs (AMD EPYC, Intel Xeon).", "relaxations with a learned potential, and not DFT, 2 runs (175 atoms): 7 to 8 s each on one shared H100.", "r²SCAN relaxation and single point, in our DFT code, 4 runs (174 to 175 atoms): 352 to 1,623 s each on 8 vCPUs (Intel Xeon).", "single points in HSE06, DD-PBE0, HISS, with the search for lower states, in our DFT code, 4 runs (174 to 175 atoms): 41 to 106 s each on one H100.", "HSE06 relaxation and single point, in our DFT code, 5 runs (174 to 175 atoms): 23 to 48 s each on one H100.", "r²SCAN force constants by finite differences, in our DFT code, 3 runs (174 to 175 atoms): 200 to 1,084 s each on 8 vCPUs (AMD EPYC, Intel Xeon).", "the molecule O₂ in each method, in our DFT code (2 atoms): 68 s on one H200.", "single points in r²SCAN, HSE06, DD-PBE0, HISS, with the search for lower states, in our DFT code (174 atoms): 129 s on one H100.", "single points in HSE06, with the search for lower states, in our DFT code (174 atoms): 39 s on one H100."]}